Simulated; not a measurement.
{"formula": "FrPtIO6", "space_group": "P312", "property": "band gap", "method": {"name": "HSE06, without phonons or spin–orbit coupling, but for the values that name the coupling", "program": "dft", "known_error": "We have no test on such crystals, and in our tests on nine compounds of Pd, Pt or Ir without moments, none an oxide, fluoride or chloride, HSE06 missed the measured gap by 0.3 eV on average, either way."}, "notes": ["If this gap lies between the filled and the empty d levels of Pt, excitations within that shell can absorb light far below it.", "HSE06's band edges were sought on its k-mesh, at points where the ground state's bands lie at or near their edges, and where its own levels pointed to a narrower gap. So a place that symmetry doesn't fix is usually taken from those bands, and is only rough.", "The change that spin–orbit coupling makes to the gap is from HSE06 made self-consistent with it.", "Coordinates of k are in the reciprocal axes of the conventional cell.", "The remaining notes are on the crystal's structure and ground state.", "Nearly all the compounds of Fr from which the hull is built are copies of like elements' compounds, so a missing competing phase is likelier than usual."], "values": {"band_gap_eV": 3.8, "gap_type": "indirect, but nearly direct", "valence_top_at": "M", "conduction_bottom_at": "near k = (0.33, 0.33, 0.12)", "least_direct_gap_eV": 3.82, "least_direct_gap_at": "near k = (0.33, 0.33, 0.12)", "band_gap_with_spin_orbit_eV": 3.58, "least_direct_gap_with_spin_orbit_eV": 3.59}, "structure": {"cell": {"a": 5.195, "c": 7.032}, "sites": [["Fr", "1a", 0, 0, 0], ["Pt", "1d", "1/3", "2/3", 0.5], ["I", "1f", "2/3", "1/3", 0.5], ["O", "6l", 0.3765, 0.0144, 0.6522]], "relaxed_in": "r²SCAN", "starting_structure": "a guess, made by putting other elements into another crystal's structure, with its cell estimated from like compounds, by learned potentials and a fit to DFT's volumes"}, "ground_state": {"method": "r²SCAN", "program": "dft", "energy_above_hull_meV_per_atom": 3, "band_gap_eV": 2.5, "band_gap_with_spin_orbit_eV": 2.33, "magnetic_order": "none"}, "run_times": {"this_property": ["HSE06 single point with band energies, 2 runs (9 atoms): 22 s (24 k-points, bands at 3 k-points) and 23 s (81 k-points, bands at 5 k-points) on 16 vCPUs.", "HSE06+SOC single point with band energies (9 atoms, 24 k-points, bands at 3 k-points): 3.1 min on 32 vCPUs (Intel Xeon).", "Together these used 1.9 vCPU-hours."]}}